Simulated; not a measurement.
{"formula": "CaZr2Ir2", "space_group": "I4/mmm", "property": "Bader charges", "method": {"name": "r²SCAN, with Bader's analysis of the density", "program": "our DFT code", "known_error": "In our tests on over 100 crystals, our DFT code's and VASP's mean charges of an element differed by 0.01 e in the median, and by about 0.3 e at most, in perchlorates, where our DFT code's match a calculation with all the electrons."}, "notes": ["A Bader charge is not an oxidation state: in a salt it's usually smaller, and in an alloy it also counts how the atoms share the space.", "Our own script averages the atoms' charges, and gives any maximum of the density on a bond between two like atoms of a non-metal or metalloid to those atoms.", "Electrons between the atoms, as in an electride, count as an atom's unless the density has a maximum there.", "The values leave out spin–orbit coupling."], "structure": {"cell": {"a": 4.511, "c": 11.014}, "sites": [["Ca", "2a", 0, 0, 0], ["Zr", "4d", 0, 0.5, 0.25], ["Ir", "4e", 0, 0, 0.3839]], "relaxed_in": "r²SCAN", "starting_structure": "a calculated one from the Open Quantum Materials Database"}, "values": {"mean_charges_e": {"Ca": 1.41, "Zr": 1.46, "Ir": -2.16}, "mean_basin_volumes_Å3": {"Ca": 14.8, "Zr": 15.7, "Ir": 32.9}}, "ground_state": {"method": "r²SCAN", "program": "our DFT code", "energy_above_hull_meV_per_atom": 2, "magnetic_order": "none"}, "run_times": {"this_property": ["Our DFT code, r²SCAN single point with Bader charges (5 atoms, 864 k-points): 13 s on 4 vCPUs (AMD EPYC)."]}}